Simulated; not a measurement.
{"formula": "ScNi5Al4", "space_group": "P4/mmm", "property": "Bader charges", "method": {"name": "r²SCAN, with Bader's analysis of the density", "program": "our DFT code", "known_error": "In our tests on over 100 crystals, our DFT code's and VASP's mean charges of an element differed by 0.01 e in the median, and by about 0.3 e at most, in perchlorates, where our DFT code's match a calculation with all the electrons."}, "notes": ["Sites are numbered by element in the order of the structure's list, and are given only where an element's atoms differ by 0.05 e or more.", "A Bader charge is not an oxidation state: in a salt it's usually smaller, and in an alloy it also counts how the atoms share the space.", "Our own script averages the atoms' charges, and gives any maximum of the density on a bond between two like atoms of a non-metal or metalloid to those atoms.", "Electrons between the atoms, as in an electride, count as an atom's unless the density has a maximum there."], "values": {"mean_charges_e": {"Sc": 1.44, "Ni": -1.77, "Al": 1.85}, "charges_of_unlike_sites_e": {"Ni1": -1.86, "Ni2": -1.68, "Ni3": -1.82}, "mean_basin_volumes_Å3": {"Sc": 10.7, "Ni": 18.0, "Al": 5.9}}, "structure": {"cell": {"a": 2.894, "c": 14.875}, "sites": [["Sc", "1a", 0, 0, 0], ["Ni", "1d", 0.5, 0.5, 0.5], ["Ni", "2h", 0.5, 0.5, 0.1238], ["Ni", "2h", 0.5, 0.5, 0.3121], ["Al", "2g", 0, 0, 0.2146], ["Al", "2g", 0, 0, 0.4056]], "relaxed_in": "r²SCAN", "starting_structure": "a calculated one from the Alexandria database"}, "ground_state": {"method": "r²SCAN", "program": "our DFT code", "energy_above_hull_meV_per_atom": 32, "magnetic_order": "none"}, "run_times": {"this_property": ["Our DFT code, r²SCAN single point with Bader charges (10 atoms, 864 k-points): 35 s on 4 vCPUs (AMD EPYC)."]}}